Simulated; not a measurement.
{"formula": "SeF", "space_group": "P1", "property": "effective masses", "method": {"name": "r²SCAN+rVV10 without spin–orbit coupling or phonons, as the bare bands' conductivity masses, averaged over each edge's carriers at 300 K", "program": "The DFT code and BoltzTraP2 26.3.1", "known_error": "In our tests against HSE06 with spin–orbit coupling, r²SCAN's mean masses were 8% off for the electrons of 12 semiconductors and 13% off for the holes of nine, which were mostly too light."}, "notes": ["A carrier's mass is the harmonic mean over directions.", "The distance to the next band is the least at one k-point, among the states within 0.1 eV of the edge.", "Coordinates of k are in the reciprocal axes of the conventional cell.", "The remaining notes are on the crystal's structure and ground state.", "The gap of a halide in r²SCAN+rVV10 is typically 25 to 35% too narrow, by our tests."], "values": {"electron_mass_mₑ": 1.4, "electron_masses_by_direction_mₑ": {"at 23° from a": 0.76, "at 25° from [111]": 1.8, "at 6° from [1−11]": 3.6}, "electron_density_of_states_mass_mₑ": 1.6, "effective_density_of_conduction_states_at_300_K_per_cm3": 5e+19, "conduction_bottom_at": "zone-boundary point k = (0.5, −0.5, 0)", "distance_to_the_next_conduction_band_eV": 0.41, "hole_mass_mₑ": 2.5, "hole_masses_by_direction_mₑ": {"at 18° from b": 1.6, "at 21° from the normal to the bc plane": 1.7, "at 2° from the normal to the ab plane": 46}, "hole_density_of_states_mass_mₑ": 5.3, "effective_density_of_valence_states_at_300_K_per_cm3": 3.1e+20, "valence_top_at": "near k = (−0.41, 0.49, 0.03)", "distance_to_the_next_valence_band_eV": 0.24}, "structure": {"cell": {"a": 4.924, "b": 4.747, "c": 7.148, "alpha": 95.66, "beta": 99.09, "gamma": 95.19}, "sites": [["Se", "1a", 0, 0, 0], ["Se", "1a", 0.0478, 0.2684, 0.4351], ["Se", "1a", 0.4354, 0.6127, 0.5397], ["Se", "1a", 0.7025, 0.5374, 0.3024], ["F", "1a", 0.0349, 0.8246, 0.7828], ["F", "1a", 0.1841, 0.3122, 0.974], ["F", "1a", 0.3315, 0.8822, 0.0906], ["F", "1a", 0.7098, 0.1467, 0.8719]], "relaxed_in": "r²SCAN+rVV10", "starting_structure": "a calculated one from the Alexandria database"}, "ground_state": {"method": "r²SCAN+rVV10", "program": "dft", "energy_above_hull_meV_per_atom": 46, "magnetic_order": "none"}, "notes_on_the_results": {"notes": ["The remaining notes are on the crystal's structure and ground state.", "Another structure of this formula, one from Alexandria in space group P1 too but with its atoms arranged differently, lies 13 meV per atom below the crystal."]}, "run_times": {"this_property": ["r²SCAN+rVV10 single point with band energies, 5 runs (8 atoms, 64 k-points): from 13 s (bands at 176 k-points) to 17 s (bands at 320 k-points) on 16 vCPUs (Intel Xeon), summing to 76 s.", "r²SCAN+rVV10 single point with band energies (8 atoms, 64 k-points, bands at 1 k-point): 17 s on 4 vCPUs (Intel Xeon).", "BoltzTraP2, band interpolation and Boltzmann transport (8 atoms, 4 bands, 691 irreducible k-points): 12 s on 4 vCPUs (AMD EPYC).", "Together these used 22 vCPU-minutes."]}}